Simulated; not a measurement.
{"formula": "C18H26N2O14S2", "space_group": "P-1", "property": "Bader charges", "method": {"name": "r²SCAN+rVV10, with Bader's analysis of the density", "program": "our DFT code", "known_error": "In our tests on over 100 crystals, our DFT code's and VASP's mean charges of an element differed by 0.01 e in the median, and by about 0.3 e at most, in perchlorates, where our DFT code's match a calculation with all the electrons."}, "notes": ["Sites are numbered by element in the order of the structure's list, and are given only where an element's atoms differ by 0.05 e or more.", "A Bader charge is not an oxidation state: in a salt it's usually smaller, and in an alloy it also counts how the atoms share the space.", "Our own script averages the atoms' charges, and gives any maximum of the density on a bond between two like atoms of a non-metal or metalloid to those atoms.", "The remaining notes are on the crystal's structure and ground state.", "In a crystal of molecules, the gap in r²SCAN+rVV10 was typically 35 to 45% narrower than by G₀W₀ in our tests."], "structure": {"cell": {"a": 6.746, "b": 6.999, "c": 12.548, "alpha": 97.59, "beta": 93.62, "gamma": 109.96}, "sites": [["C", "2i", 0.0606, 0.3573, 0.0562], ["C", "2i", 0.0746, 0.7552, 0.4948], ["C", "2i", 0.0805, 0.1352, 0.3142], ["C", "2i", 0.0868, 0.7149, 0.0482], ["C", "2i", 0.138, 0.9152, 0.6818], ["C", "2i", 0.1462, 0.2996, 0.501], ["C", "2i", 0.1563, 0.7028, 0.3936], ["C", "2i", 0.2141, 0.8603, 0.5873], ["C", "2i", 0.2217, 0.2434, 0.4047], ["H", "2i", 0.0258, 0.6448, 0.8731], ["H", "2i", 0, 0.7173, 0.1184], ["H", "2i", 0.1398, 0.0907, 0.2402], ["H", "2i", 0.1569, 0.2612, 0.0609], ["H", "2i", 0.2005, 0.8687, 0.048], ["H", "2i", 0.1997, 0.4218, 0.6468], ["H", "2i", 0.3036, 0.5801, 0.996], ["H", "2i", 0.307, 0.6236, 0.1305], ["H", "2i", 0.3826, 0.8992, 0.5837], ["H", "2i", 0.3916, 0.2893, 0.4029], ["H", "2i", 0.4198, 0.727, 0.334], ["H", "2i", 0.4146, 0.4848, 0.8407], ["H", "2i", 0.4493, 0.7227, 0.8563], ["O", "2i", 0.0413, 0.6195, 0.3074], ["O", "2i", 0.2117, 0.0531, 0.8889], ["O", "2i", 0.2849, 0.4069, 0.5868], ["O", "2i", 0.3639, 0.754, 0.4037], ["O", "2i", 0.4452, 0.6082, 0.8945], ["O", "2i", 0.4389, 0.2586, 0.7715], ["O", "2i", 0.4778, 0.9403, 0.8004], ["N", "2i", 0.2063, 0.5733, 0.0594], ["S", "2i", 0.3256, 0.047, 0.7953]], "relaxed_in": "r²SCAN+rVV10", "starting_structure": "a measured one from the Crystallography Open Database"}, "values": {"mean_charges_e": {"C": 0.29, "H": 0.33, "O": -1.31, "N": -1.14, "S": 3.36}, "charges_of_unlike_sites_e": {"C1": 0.29, "C2": 0.0, "C3": -0.01, "C4": 0.28, "C5": -0.19, "C6": 0.61, "C7": 1.64, "C8": 0.0, "C9": 0.0, "H1": 0.08, "H2": 0.09, "H3": 0.09, "H4": 0.12, "H5": 0.11, "H6": 0.64, "H7": 0.54, "H8": 0.49, "H9": 0.12, "H10": 0.11, "H11": 0.66, "H12": 0.63, "H13": 0.64, "O1": -1.25, "O2": -1.4, "O3": -1.2, "O4": -1.23, "O5": -1.26, "O6": -1.41, "O7": -1.41}, "mean_basin_volumes_Å3": {"C": 9.0, "H": 4.1, "O": 17.4, "N": 10.5, "S": 5.2}}, "ground_state": {"method": "r²SCAN+rVV10", "program": "our DFT code", "energy_above_hull_meV_per_atom": 155, "magnetic_order": "none"}, "notes_on_the_results": {"notes": ["The remaining notes are on the crystal's structure and ground state.", "Its volume ends 5% smaller than in the measured structure from which it began. The calculation leaves out thermal and zero-point expansion."]}, "run_times": {"this_property": ["Our DFT code, r²SCAN+rVV10 single point with Bader charges (62 atoms, 90 k-points): 74 s on 16 vCPUs (Intel Xeon)."]}}